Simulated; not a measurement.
{"formula": "Ca2GaSbSe5", "space_group": "Cmc2_1", "property": "effective masses", "method": {"name": "r²SCAN+rVV10 without spin–orbit coupling or phonons, as the bare bands' conductivity masses, averaged over each edge's carriers at 300 K", "program": "The DFT code and BoltzTraP2 26.3.1", "known_error": "In our tests against HSE06 with spin–orbit coupling, r²SCAN's mean masses were 8% off for the electrons of 12 semiconductors and 13% off for the holes of nine, which were mostly too light."}, "notes": ["A carrier's mass is the harmonic mean over directions.", "The distance to the next band is the least at one k-point, among the states within 0.1 eV of the edge.", "Spin–orbit coupling on its heavy atoms can change the masses markedly.", "Coordinates of k are in the reciprocal axes of the conventional cell.", "The remaining notes are on the crystal's structure and ground state.", "Without spin–orbit coupling, a narrow gap in r²SCAN+rVV10 of a compound of Sb, Te, Hg or Tl can be too wide as well as too narrow."], "values": {"electron_mass_mₑ": 0.25, "electron_masses_by_direction_mₑ": {"along a": 0.14, "along c": 0.31, "along b": 0.59}, "electron_density_of_states_mass_mₑ": 0.28, "effective_density_of_conduction_states_at_300_K_per_cm3": 3.7e+18, "conduction_bottom_at": "Γ", "distance_to_the_next_conduction_band_eV": 0.45, "hole_mass_mₑ": 0.49, "hole_masses_by_direction_mₑ": {"along a": 0.35, "along c": 0.53, "along b": 0.71}, "hole_density_of_states_mass_mₑ": 0.75, "effective_density_of_valence_states_at_300_K_per_cm3": 1.6e+19, "valence_top_at": "near k = (0.2, 1, 0)", "distance_to_the_next_valence_band_eV": 0.33}, "structure": {"cell": {"a": 3.979, "b": 17.992, "c": 12.521}, "sites": [["Ca", "4a", 0, 0.1117, 0], ["Ca", "4a", 0, 0.124, 0.3552], ["Ga", "4a", 0, 0.4458, 0.2534], ["Sb", "4a", 0, 0.2074, 0.6519], ["Se", "4a", 0, 0.0332, 0.6443], ["Se", "4a", 0, 0.2839, 0.9967], ["Se", "4a", 0, 0.3193, 0.3225], ["Se", "4a", 0, 0.3543, 0.6759], ["Se", "4a", 0, 0.4915, 0.9184]], "relaxed_in": "r²SCAN+rVV10", "starting_structure": "a calculated one from the Alexandria database"}, "ground_state": {"method": "r²SCAN+rVV10", "program": "dft", "energy_above_hull_meV_per_atom": 43, "magnetic_order": "none"}, "run_times": {"this_property": ["r²SCAN+rVV10 single point with band energies, 6 runs (18 atoms, 24 k-points): from 17 s (bands at 34 k-points) to 2.0 min (bands at 320 k-points) on 16 vCPUs (AMD EPYC), summing to 6.6 min.", "r²SCAN+rVV10 single point with band energies (18 atoms, 24 k-points, bands at 1 k-point): 22 s on 4 vCPUs (AMD EPYC).", "BoltzTraP2, band interpolation and Boltzmann transport (18 atoms, 4 bands, 519 irreducible k-points): 10 s on 4 vCPUs (Intel Xeon).", "Together these used 1.8 vCPU-hours."]}}